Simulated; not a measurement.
{"formula": "Sr3ScP3", "space_group": "Pnma", "property": "refractive index and optical absorption", "method": {"name": "r²SCAN+rVV10 by independent particles, moved to HSE06's gap, without excitons, local fields, phonons or spin–orbit coupling", "program": "dft", "known_error": "In our tests on 54 crystals with direct gaps over 1.2 eV, it missed the refractive index measured below the gap by 3% on average, while Abbe numbers were about a quarter too high, and absorption near the edge was often only half the measured."}, "notes": ["The onsets share the error of HSE06's gap. In our tests on 150 semiconductors to which it gave 1 to 4 eV, HSE06 missed the measured gap by 0.3 eV on average, and was up to about 1 eV too narrow in ionic ones.", "Coordinates of k are in the reciprocal axes of the conventional cell.", "The remaining notes are on the crystal's structure and ground state.", "The gap in r²SCAN+rVV10 is typically 20 to 30% too narrow, by our tests."], "caution": "Some of these results are doubtful; see the notes after them.", "values": {"refractive_index_at_long_wavelengths": 2.69, "electronic_permittivity": 7.26, "refractive_index_at_589_nm": 3.34, "refractive_index_at_589_nm_by_polarisation": {"along a": 3.29, "along b": 3.26, "along c": 3.47}, "birefringence_at_long_wavelengths": 0.076, "birefringence_at_589_nm": 0.211, "abbe_number": null, "onset_of_direct_absorption_at_1_per_μm_eV": 2.11, "onset_above_band_gap_eV": 0.16, "onset_of_direct_absorption_at_10_per_μm_eV": 2.36, "direct_absorption_at_589_nm_per_μm": 0.82, "efficiency_of_an_ideal_solar_cell_0.5_μm_thick_by_direct_absorption_percent": 18.4}, "structure": {"cell": {"a": 12.593, "b": 4.377, "c": 14.047}, "sites": [["Sr", "4c", 0.0743, 0.25, 0.0989], ["Sr", "4c", 0.2697, 0.25, 0.2921], ["Sr", "4c", 0.351, 0.25, 0], ["Sc", "4c", 0.049, 0.25, 0.7036], ["P", "4c", 0.0408, 0.25, 0.3552], ["P", "4c", 0.0969, 0.25, 0.8814], ["P", "4c", 0.2368, 0.25, 0.6314]], "relaxed_in": "r²SCAN+rVV10", "starting_structure": "a guess, made by putting other elements into another crystal's structure, and relaxing or resizing it with learned potentials"}, "ground_state": {"method": "r²SCAN+rVV10", "program": "dft", "energy_above_hull_meV_per_atom": 0, "magnetic_order": "none"}, "notes_on_the_results": {"notes": ["Every transition is moved up by 0.37 eV, which makes the least direct gap 2.10 eV, as in HSE06. The band gap in HSE06 is 1.95 eV, and without phonons nothing is absorbed between the two.", "The transition across r²SCAN+rVV10's least direct gap, at a point near k = (0, 0, 0.12), is allowed: its Kane energy 2|p|²/m is 1.29 eV, as a mean over polarisations (0.00 along a, 2.7 along b and 1.2 along c). That is summed over the 3 transitions within about 0.03 eV of the lowest.", "Some polarisation reaches 1 per μm at 2.10 eV, and at 2.27 eV all of them do, a spread of 0.16 eV. By axis, it is first reached at 2.27 eV along a, 2.11 eV along b and 2.10 eV along c.", "Up to 9 eV, the mean ε₂, smoothed, has a peak of 8.7 at 3.0 eV.", "Light of 589 nm lies above the direct gap, so the index there is the real part of a complex one, which we haven't tested and which can change fast with the wavelength. The mean index rises by 0.3637 from 656 to 486 nm, for an Abbe number of 6.4, which doesn't count, since the crystal absorbs at or near those wavelengths.", "Sunlight (AM1.5G) offers 15.7 mA/cm² above the band gap of 1.95 eV, of which a film 500 nm thick on a mirror, with no reflection at its front, absorbs 12.1 by direct transitions. With only the radiative loss of a perfect absorber with that gap, a film's efficiency would be 18.4%."]}, "run_times": {"this_property": ["HSE06 single point with band energies (28 atoms, 12 k-points, bands at 7 k-points): 47 s on 32 vCPUs (AMD EPYC).", "r²SCAN+rVV10 single point with independent-particle optics, 2 runs (28 atoms, 24 k-points): 30 s (1 k-point for the optics, 131 empty bands) and 11 min (218 empty bands) on 16 vCPUs (AMD EPYC).", "Together these used 3.5 vCPU-hours."]}}